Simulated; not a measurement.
{"formula": "Cu2HgSnSe2S2", "space_group": "Fmm2", "property": "lattice thermal conductivity", "of": {"temperature_K": 300}, "method": {"name": "the phonons' Boltzmann equation with three-phonon, four-phonon and isotope scattering but none by electrons, and wave-like tunnelling between branches, on forces from r²SCAN", "program": "The DFT code, phono3py 4.13 and FourPhonon 1.3, with our own scripts for the force constants", "known_error": "In our test of r²SCAN near 300 K on 7 crystals with such strongly damped phonons, it was typically a factor of 1.4 from the measured value, and mostly too low. None of those was a metal or a magnet, or held hydrogen."}, "notes": ["Se and S are ordered here on sites with like surroundings, over which a real sample may mix them at random. The conductivity is the ordered model's. Scattering by disorder is left out, so the disordered alloy's may be several times lower, above all where it mixes unlike masses.", "The conductivity is a mean over directions, for the perfect lattice as it is at 0 K, whether or not that survives to this temperature.", "The force constants were fitted to the forces in 178 randomly displaced supercells, without the long-range forces of Born charges, which need a gap.", "In r²SCAN the crystal has no gap, or one of under 0.1 eV. Heat that electrons carry, which is most of a good metal's, is left out, and so is their scattering of phonons. In our test, InAs, InSb and black phosphorus, whose calculated gaps are under 0.1 eV, came within 13% of their measured conductivities. Cu, TiC and θ-TaN came within 15% of the lattice's part in published calculations that have that scattering, but W was 4 times as high. Al was about 2 to 3.5 times as high as published even without it. TiN, HfN, TaC and NbC, which were checked for their high values, were 4 to 9 times as high as published lattice parts.", "The strongest bonds set the cubic forces' share, which says little of a loosely held atom.", "The carriers' medians are weighted by the heat that each mode carries, and that of the free path needn't be the product of the other two. These medians follow whichever modes still carry the heat, so more scattering can raise them.", "Branches are counted from the lowest at each wavevector.", "The phonons' mesh has 1,620 wavevectors, and a listed mode's share of the heat is that of all its equivalent wavevectors together. The modes nearest Γ also stand for the longer waves that the mesh misses, so their shares, and those of the lowest frequencies, depend on the mesh. The four-phonon rates are sampled at random, so the lifetime and share of a mode that is scattered mostly that way can be far off.", "Tunnelling between branches is in the conductivity, and is left out of the shares of the heat and of the medians.", "The grains' walls are taken to scatter every phonon. The values by axis within one grain have the bulk crystal's tunnelling.", "The heat capacity and the diffusivity too are the vibrations' alone.", "The supercells' electrons are smeared by 0.2 eV, which weakens any anomaly that comes from the Fermi surface.", "Wavevectors q are in the reciprocal axes of the conventional cell.", "The values leave out spin–orbit coupling.", "The remaining notes are on the crystal's structure and ground state.", "r²SCAN puts Cu's and Ag's filled d levels too high, so such a compound's gap is typically 0.6 to 1.1 eV too narrow, and can close."], "caution": "Some of these results are doubtful; see the notes after them.", "values": {"conductivity_W_per_m_K": 1.6, "conductivity_by_axis_W_per_m_K": {"a": 1.6, "b": 1.8, "c": 1.2}, "isotopically_pure_conductivity_W_per_m_K": 1.6, "conductivity_in_100_nm_grains_W_per_m_K": 0.98, "conductivity_by_axis_within_one_100_nm_grain_W_per_m_K": {"a": 1.1, "b": 1.1, "c": 0.72}, "frequency_below_which_heat_is_carried_in_100_nm_grains_cm-1": {"50%": 35, "90%": 96}, "percent_of_heat_by_the_lowest_three_branches_in_100_nm_grains": 54, "lattice_thermal_diffusivity_mm2_per_s": 0.91, "isochoric_heat_capacity_MJ_per_m3_K": 1.7, "heat_carriers": {"median_free_path_nm": 48, "median_speed_km_per_s": 1.7, "median_lifetime_ps": 27, "percent_of_heat_capacity_that_carries_half_the_heat": 0.35}, "frequency_below_which_heat_is_carried_cm-1": {"50%": 23, "90%": 83}, "percent_of_heat_by_frequency_cm-1": {"0 to 10": 7, "10 to 20": 35, "20 to 30": 20, "30 to 40": 8, "40 to 50": 3, "50 to 60": 7, "60 to 70": 6, "70 to 80": 4, "80 to 90": 3, "90 to 100": 3, "over 100": 5}, "percent_of_heat_by_branch": {"1": 31, "2": 26, "3": 13, "4": 4, "5": 4, "6": 4, "7 to 24": 18}, "modes_that_carry_the_most_heat": [{"branch": 2, "at": "q = (0, 1/9, 0)", "equivalent_wavevectors": 2, "frequency_cm-1": 10, "speed_km_per_s": 2.2, "lifetime_ps": 250, "percent_of_heat": 3.6}, {"branch": 3, "at": "q = (0, 0, 1/5)", "equivalent_wavevectors": 2, "frequency_cm-1": 22, "speed_km_per_s": 3.5, "lifetime_ps": 66, "percent_of_heat": 3.5}, {"branch": 1, "at": "q = (1/9, 0, 0)", "equivalent_wavevectors": 2, "frequency_cm-1": 7, "speed_km_per_s": 1.4, "lifetime_ps": 460, "percent_of_heat": 3.0}, {"branch": 1, "at": "q = (1/9, 1/9, 1/5)", "equivalent_wavevectors": 8, "frequency_cm-1": 13, "speed_km_per_s": 1.4, "lifetime_ps": 130, "percent_of_heat": 2.9}, {"branch": 2, "at": "q = (1/9, 1/9, 0)", "equivalent_wavevectors": 4, "frequency_cm-1": 15, "speed_km_per_s": 2.1, "lifetime_ps": 100, "percent_of_heat": 2.6}, {"branch": 2, "at": "q = (0, 1/9, 1/5)", "equivalent_wavevectors": 4, "frequency_cm-1": 13, "speed_km_per_s": 1.7, "lifetime_ps": 120, "percent_of_heat": 2.3}, {"branch": 3, "at": "q = (0, 1/9, 0)", "equivalent_wavevectors": 2, "frequency_cm-1": 19, "speed_km_per_s": 3.8, "lifetime_ps": 50, "percent_of_heat": 2.3}, {"branch": 1, "at": "q = (0, 1/9, 0)", "equivalent_wavevectors": 2, "frequency_cm-1": 7, "speed_km_per_s": 1.4, "lifetime_ps": 350, "percent_of_heat": 2.2}], "heat_capacity_weighted_anharmonic_linewidth_percent_of_frequency": 4.5, "cubic_forces_at_classical_thermal_displacements_percent_of_harmonic": 24, "four_phonon_percent_of_heat_carrying_phonons_scattering": 33, "tunnelling_percent_of_conductivity": 6}, "structure": {"cell": {"a": 8.085, "b": 8.092, "c": 11.226}, "sites": [["Cu", "8b", 0.25, 0.25, 0], ["Hg", "4a", 0, 0, 0.2313], ["Sn", "4a", 0, 0, 0.7334], ["Se", "8c", 0, 0.2435, 0.8793], ["S", "8d", 0.2387, 0, 0.5965]], "relaxed_in": "r²SCAN", "starting_structure": "a calculated one from the Open Quantum Materials Database"}, "ground_state": {"method": "r²SCAN", "program": "dft", "energy_above_hull_meV_per_atom": 25, "magnetic_order": "none"}, "notes_on_the_results": {"notes": ["The conductivity would be 61% higher without four-phonon scattering, and 1% lower in the relaxation-time approximation.", "Our own correction for the longest sound waves, which phono3py's mesh samples poorly, gives 14% of the conductivity.", "Tunnelling isn't calculated again for the mean values without four-phonon scattering, with one isotope of each element and in grains, but is held at 0.09 W/(m K).", "By the fitted force constants, the lowest optical mode at Γ is 37 cm⁻¹, moving the atoms mostly along a, with 53% of its kinetic energy on Hg, 24% on Cu and 21% on Se; and the lowest mode of the waves that double the cell, at the zone-boundary point q = (0, 0, 1), is 25 cm⁻¹, moving the atoms mostly along a, with 67% of its kinetic energy on Hg, 13% on Cu and 10% on Se. Under 40 cm⁻¹ the fit can be off by tens of cm⁻¹, and can hide a weak instability.", "At 300 K its phonons are strongly damped. Heat then also shifts their frequencies, which is left out, and can change the value by a third or more.", "A separate calculation of its harmonic spectrum, by frozen waves, found no imaginary mode at its own wavevectors."]}, "run_times": {"this_property": ["Drawing of randomly displaced supercells: 2 s on 4 vCPUs (AMD EPYC).", "r²SCAN single point, 182 runs: from 17 s (24 atoms, 36 k-points) to 76 s (40 atoms, 60 k-points) on 16 vCPUs (AMD EPYC), summing to 96 min.", "phono3py and FourPhonon, phonon Boltzmann transport with three-phonon scattering and randomly sampled four-phonon processes, after a fit of force constants to given forces (8 atoms, 1,620 three-phonon q-points): 7.5 min on 16 vCPUs (AMD EPYC).", "Together these used 28 vCPU-hours."]}}